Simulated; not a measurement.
{"formula": "MgCdGa4S8", "space_group": "P-4", "property": "effective masses", "method": {"name": "r²SCAN without spin–orbit coupling or phonons, as the bare bands' conductivity masses, averaged over each edge's carriers at 300 K", "program": "The DFT code and BoltzTraP2 26.3.1", "known_error": "In our tests against HSE06 with spin–orbit coupling, r²SCAN's mean masses were 8% off for the electrons of 12 semiconductors and 13% off for the holes of nine, which were mostly too light."}, "notes": ["A carrier's mass is the harmonic mean over directions.", "The distance to the next band is the least at one k-point, among the states within 0.1 eV of the edge.", "The remaining notes are on the crystal's structure and ground state.", "The gap in r²SCAN is typically 20 to 30% too narrow, by our tests."], "structure": {"cell": {"a": 5.563, "c": 10.202}, "sites": [["Mg", "1a", 0, 0, 0], ["Cd", "1d", 0.5, 0.5, 0.5], ["Ga", "1b", 0, 0, 0.5], ["Ga", "1c", 0.5, 0.5, 0], ["Ga", "2g", 0, 0.5, 0.2482], ["S", "4h", 0.2288, 0.2326, 0.3635], ["S", "4h", 0.2603, 0.7323, 0.1307]], "relaxed_in": "r²SCAN", "starting_structure": "a calculated one, made by putting other elements into a structure from the Materials Project or the Crystallography Open Database and relaxing it with the learned potential PET-OMat"}, "values": {"electron_mass_mₑ": 0.27, "electron_masses_by_direction_mₑ": {"in the ab plane": 0.26, "along c": 0.3}, "electron_density_of_states_mass_mₑ": 0.26, "effective_density_of_conduction_states_at_300_K_per_cm3": 3.4e+18, "conduction_bottom_at": "Γ", "distance_to_the_next_conduction_band_eV": 0.8, "hole_mass_mₑ": 1.6, "hole_masses_by_direction_mₑ": {"in the ab plane": 1.6, "along c": 1.6}, "hole_density_of_states_mass_mₑ": 3.5, "effective_density_of_valence_states_at_300_K_per_cm3": 1.6e+20, "valence_top_at": "Γ", "distance_to_the_next_valence_band_eV": 0.0}, "ground_state": {"method": "r²SCAN", "program": "dft", "energy_above_hull_meV_per_atom": 4, "magnetic_order": "none"}, "run_times": {"this_property": ["r²SCAN single point with band energies (14 atoms, 36 k-points, bands at 36 k-points): 19 s on 4 vCPUs (AMD EPYC).", "r²SCAN single point with band energies, 5 runs (14 atoms, 36 k-points): from 15 s (bands at 188 k-points) to 25 s (bands at 320 k-points) on 16 vCPUs, summing to 94 s.", "BoltzTraP2, band interpolation and Boltzmann transport (14 atoms, 7 bands, 677 irreducible k-points): 17 s on 4 vCPUs (Intel Xeon).", "Together these used 27 vCPU-minutes."]}}